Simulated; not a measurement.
{"formula": "BaSeO3", "space_group": "P2_1/m", "property": "electric field gradients and quadrupole couplings", "method": {"name": "r²SCAN", "program": "dft", "known_error": "In our tests on 74 crystals, 83 quadrupole couplings of various elements lay typically 10% from the measured ones, and within 25% four times in five, though small ones can be far off."}, "notes": ["The gradients are for atoms at rest. Vzz is the tensor's principal value of largest size. A coupling is the size of eQVzz/h, for the isotope's tabulated quadrupole moment Q (Stone, IAEA, INDC(NDS)-0833, 2021). A site's number counts its element's sites in the structure's order.", "The remaining notes are on the crystal's structure and ground state.", "The gap in r²SCAN is typically 20 to 30% too narrow, by our tests."], "structure": {"cell": {"a": 4.709, "b": 5.66, "c": 6.865, "beta": 107.1}, "sites": [["Ba", "2e", 0.1567, 0.25, 0.2923], ["Se", "2e", 0.4321, 0.25, 0.8383], ["O", "2e", 0.8067, 0.25, 0.8812], ["O", "4f", 0.3236, 0.017, 0.677]], "relaxed_in": "r²SCAN", "starting_structure": "a calculated one from the Materials Project"}, "values": {"sites": {"Ba": {"Vzz_1e21_V_per_m2": -6.41, "asymmetry": 0.07, "isotope": "137Ba", "quadrupole_coupling_size_MHz": 36.6, "highest_NQR_line_MHz": 18.3}, "Se": {"Vzz_1e21_V_per_m2": -34.5, "asymmetry": 0.03}, "O1": {"Vzz_1e21_V_per_m2": 13.3, "asymmetry": 0.19, "Vzz_axis": "towards a neighbouring Se", "isotope": "17O", "quadrupole_coupling_size_MHz": 8.26, "highest_NQR_line_MHz": 2.46}, "O2": {"Vzz_1e21_V_per_m2": 13.5, "asymmetry": 0.08, "Vzz_axis": "towards a neighbouring Se", "isotope": "17O", "quadrupole_coupling_size_MHz": 8.34, "highest_NQR_line_MHz": 2.5}}}, "ground_state": {"method": "r²SCAN", "program": "dft", "energy_above_hull_meV_per_atom": 0, "magnetic_order": "none"}, "notes_on_the_results": {"notes": ["By Löwdin's projections, O1's p orbital along the axis of Vzz holds 1.40 electrons, and the two across it 1.78 each on average; O2's p orbital along the axis of Vzz holds 1.40 electrons, and the two across it 1.78 each on average. These counts move charge from anions to cations, so they compare only between sites with like neighbours, and to about 0.03 electron. They can explain a change of tens of percent in a gradient, but no smaller one."]}, "run_times": {"this_property": ["r²SCAN single point with electric field gradients (10 atoms, 216 k-points): 20 s on 4 vCPUs (Intel Xeon).", "r²SCAN single point (10 atoms, 216 k-points): 28 s on 4 vCPUs (Intel Xeon).", "Together these used 3.2 vCPU-minutes."]}}